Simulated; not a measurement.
{"formula": "La2RhGa", "space_group": "P2_1/m", "property": "plasma frequency and Fermi velocity", "method": {"name": "r²SCAN", "program": "The DFT code and BoltzTraP2 26.3.1", "known_error": "In our tests on 28 metals, its plasma frequencies missed the measured ones by 13% in the median and were mostly too high, most of all in the magnets Fe and FeSn, at 1.7 and 2.6 times the measured."}, "notes": ["BoltzTraP2 interpolated the bands from 736 irreducible k-points. The sums over the Fermi surface are at 300 K, without spin–orbit coupling. The plasma frequency is Drude's, unscreened. All electrons are taken to have one mean free path λ, which isn't calculated. Correlations that make electrons heavier are left out."], "structure": {"cell": {"a": 6.331, "b": 3.978, "c": 8.92, "beta": 110.98}, "sites": [["La", "2e", 0.1878, 0.25, 0.4075], ["La", "2e", 0.7228, 0.25, 0.9522], ["Rh", "2e", 0.1125, 0.25, 0.7922], ["Ga", "2e", 0.6529, 0.25, 0.2871]], "relaxed_in": "r²SCAN", "starting_structure": "a calculated one from the Alexandria database"}, "values": {"plasma_frequency_eV": 2.93, "rms_fermi_velocity_1e5_m_per_s": 3.37, "resistivity_times_mean_free_path_1e-16_ohm_m2": 21.0, "lowest_plasma_frequency_eV": 2.62, "highest_plasma_frequency_eV": 3.31, "resistivity_times_mean_free_path_along_best_axis_1e-16_ohm_m2": 17.0, "resistivity_times_mean_free_path_along_worst_axis_1e-16_ohm_m2": 25.8}, "ground_state": {"method": "r²SCAN", "program": "dft", "energy_above_hull_meV_per_atom": 39, "magnetic_order": "none"}, "notes_on_the_results": {"notes": ["The plasma frequency is 3.31 eV along b, 2.81 at 3° from c and 2.62 at 3° from the normal to the bc plane, with a root mean square of 2.93. On their own k-mesh, these sums have 0.76 states per eV and atom at the Fermi level.", "The resistivity times λ is 17.0 × 10⁻¹⁶ Ω m² along b, 22.1 at 6° from c and 25.8 at 6° from the normal to the bc plane, with a harmonic mean of 21.0."]}, "run_times": {"this_property": ["r²SCAN single point with band energies, 5 runs (8 atoms, 240 k-points): from 11 s (bands at 104 k-points) to 24 s (bands at 736 k-points) on 16 vCPUs (AMD EPYC), summing to 92 s.", "BoltzTraP2, band interpolation and Boltzmann transport, 3 runs (8 atoms, 6 bands): from 3 s (104 irreducible k-points) to 4 s (736 irreducible k-points) on 4 vCPUs (AMD EPYC), summing to 10 s.", "Together these used 25 vCPU-minutes."]}}